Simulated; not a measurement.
{"formula": "La3InSn4", "space_group": "Fmm2", "property": "Mössbauer parameters", "of": {"nucleus": "119Sn"}, "method": {"name": "r²SCAN", "program": "dft", "known_error": "In our tests its isomer shifts missed 27 measured ones by 0.12 mm/s on average, and its splittings were typically a quarter off, and too large for tin(II)."}, "notes": ["The parameters are for atoms at rest. Velocities are for the γ ray of 23.87 keV. The splitting has the sign of eQVzz, for the excited level's tabulated quadrupole moment Q of −132 mb (Stone, IAEA, INDC(NDS)-0833, 2021). A site's number counts its element's sites in the structure's order.", "The isomer shift is against CaSnO₃ or SnO₂, from the density at the nucleus by a straight line that is fitted to the measured shifts of 27 sites. How well it ranks similar crystals hasn't been tested.", "Spin–orbit coupling is left out, which can move the gradients at and beside In and Sn. In our tests it moved some heavy elements' by next to nothing, and Bi's in Bi₂Se₃ by over half."], "values": {"sites": {"Sn1": {"isomer_shift_mm_per_s": 2.12, "quadrupole_splitting_mm_per_s": -0.14, "Vzz_1e21_V_per_m2": 1.6, "asymmetry": 0.75, "Vzz_axis": "along c (towards a neighbouring La)"}, "Sn2": {"isomer_shift_mm_per_s": 2.11, "quadrupole_splitting_mm_per_s": -0.52, "Vzz_1e21_V_per_m2": 6.24, "asymmetry": 0.18, "Vzz_axis": "at 40° to its shortest bond (to Sn)"}, "Sn3": {"isomer_shift_mm_per_s": 2.14, "quadrupole_splitting_mm_per_s": -0.64, "Vzz_1e21_V_per_m2": 7.7, "asymmetry": 0.05, "Vzz_axis": "at 50° to its shortest bond (to Sn)"}, "Sn4": {"isomer_shift_mm_per_s": 2.07, "quadrupole_splitting_mm_per_s": -1.18, "Vzz_1e21_V_per_m2": 13.7, "asymmetry": 0.47, "Vzz_axis": "towards a neighbouring Sn"}}, "mean_isomer_shift_mm_per_s": 2.11}, "structure": {"cell": {"a": 12.378, "b": 12.411, "c": 12.356}, "sites": [["La", "8b", 0.25, 0.25, 0], ["La", "8c", 0, 0.1603, 0.2454], ["La", "8d", 0.1618, 0, 0.7429], ["In", "8c", 0, 0.1416, 0.9243], ["Sn", "8b", 0.25, 0.25, 0.2503], ["Sn", "8c", 0, 0.1465, 0.5599], ["Sn", "8d", 0.1421, 0, 0.4296], ["Sn", "8d", 0.1441, 0, 0.0551]], "relaxed_in": "r²SCAN", "starting_structure": "a guess, made by putting other elements into another crystal's structure, and relaxing or resizing it with learned potentials"}, "ground_state": {"method": "r²SCAN", "program": "dft", "energy_above_hull_meV_per_atom": 0, "magnetic_order": "none"}, "notes_on_the_results": {"notes": ["At Sn1, a coarser mesh of k-points changes the quadrupole splitting by 0.03 mm/s.", "By Löwdin's projections, Sn2's valence shell holds 1.40 s and 2.73 p electrons, of which the p orbital along the axis of Vzz holds 0.83 electrons, and the two across it 0.95 each on average; Sn3's valence shell holds 1.42 s and 2.67 p electrons, of which the p orbital along the axis of Vzz holds 0.81 electrons, and the two across it 0.93 each on average; Sn4's valence shell holds 1.38 s and 2.78 p electrons, of which the p orbital along the axis of Vzz holds 0.82 electrons, and the two across it 0.98 each on average. These counts move charge from anions to cations, so they compare only between sites with like neighbours, and to about 0.03 electron. In our tests an imbalance of under 0.2 electron followed the gradient poorly. In a few test crystals an s electron was worth about +3.6 mm/s of shift, and a p electron −0.4."]}, "run_times": {"this_property": ["r²SCAN single point with electric field gradients, 2 runs (16 atoms): 30 s (6×6×6 k-mesh) and 54 s (432 k-points) on 16 vCPUs (AMD EPYC).", "r²SCAN single point (16 atoms, 6×6×6 k-mesh): 46 s on 16 vCPUs (AMD EPYC).", "Together these used 35 vCPU-minutes."]}}